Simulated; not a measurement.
{"material": "amorphous As₂₈Ge₂₈Te₂₃Se₂₁", "nominal_atomic_percent": {"As": 28.0, "Ge": 28.0, "Se": 21.0, "Te": 23.0}, "how_its_cells_were_made": "A learned potential (a NEP) cooled 6 melts of about 100 atoms (starting temperature 1200 K) at 0.7 K/ps, under 0.3 GPa, and another, PET-MAD, annealed them. VASP, in r²SCAN+rVV10 without spin, then relaxed each glass's atoms and volume at 0 K. The melts were cooled under a load, which was chosen to bring six trial glasses near their measured densities. So fast a quench leaves more disorder than a real glass has, and the composition may really crystallise or unmix.", "cell": "Number 1 of 6. One cell's values scatter about the glass's.", "atoms_in_the_cell": {"As": 28, "Ge": 28, "Se": 21, "Te": 23}, "structure": {"method": "A learned potential's quench, last relaxed in r²SCAN+rVV10 by our DFT code.", "cubic_cell_side_angstrom": 14.458, "positions_angstrom": {"As": [[14.43, 13.96, 3.31], [4.55, 0.1, 1.16], [4.35, 9.09, 2.7], [6.0, 14.29, 13.59], [7.46, 7.68, 2.24], [6.9, 4.7, 12.56], [6.18, 0.26, 3.09], [11.9, 9.94, 11.5], [12.46, 12.71, 4.22], [6.06, 7.81, 6.37], [5.05, 3.34, 1.09], [10.5, 11.82, 12.42], [3.25, 5.86, 13.48], [3.24, 12.44, 4.05], [4.47, 5.74, 1.18], [11.03, 8.66, 3.99], [0.16, 13.0, 1.09], [8.06, 1.14, 14.0], [6.36, 9.83, 8.86], [6.14, 11.23, 10.92], [9.06, 12.65, 10.54], [11.86, 13.83, 12.55], [5.59, 10.58, 1.16], [6.44, 5.74, 5.05], [9.7, 11.2, 8.62], [4.79, 1.73, 12.53], [7.94, 10.08, 1.78], [11.23, 0.4, 4.7]], "Ge": [[3.67, 11.1, 11.12], [12.83, 9.05, 7.32], [7.27, 8.07, 10.37], [11.62, 14.25, 8.22], [13.49, 8.83, 3.86], [8.56, 2.78, 7.66], [7.34, 3.41, 0.18], [9.46, 6.42, 1.56], [1.66, 2.34, 9.28], [5.16, 12.59, 2.52], [5.61, 9.65, 4.8], [3.14, 0.8, 10.84], [13.29, 5.33, 14.39], [4.83, 3.1, 3.63], [1.92, 2.03, 5.83], [12.34, 4.52, 10.31], [12.76, 1.17, 6.45], [1.69, 13.94, 12.32], [12.76, 1.33, 3.08], [4.33, 8.4, 9.1], [13.93, 12.92, 11.62], [12.04, 10.64, 9.14], [9.22, 5.47, 12.04], [0.78, 4.25, 11.8], [12.34, 13.58, 0.48], [5.67, 2.3, 5.95], [0.11, 7.29, 1.0], [13.22, 3.58, 6.0]], "Se": [[5.28, 6.78, 10.62], [2.6, 4.45, 10.37], [10.63, 8.71, 6.36], [0.5, 0.22, 6.6], [13.73, 6.11, 11.99], [13.95, 2.44, 10.96], [13.43, 3.55, 3.6], [9.13, 6.61, 9.9], [2.42, 10.45, 3.0], [13.41, 12.7, 9.13], [11.18, 6.38, 3.2], [9.04, 4.08, 1.7], [7.42, 0.86, 6.48], [3.8, 1.32, 7.1], [4.17, 5.28, 4.47], [14.27, 10.12, 5.72], [10.63, 3.61, 11.88], [14.07, 10.62, 12.23], [3.77, 7.47, 6.99], [11.79, 1.41, 0.93], [10.28, 12.75, 6.92]], "Te": [[6.33, 7.14, 14.41], [7.93, 10.74, 4.3], [9.77, 3.54, 5.43], [11.02, 12.03, 2.14], [3.74, 13.14, 9.43], [10.42, 7.21, 13.68], [13.31, 9.56, 1.32], [2.18, 8.14, 14.1], [6.24, 4.44, 7.38], [0.94, 0.77, 14.42], [2.85, 11.89, 13.42], [2.12, 9.29, 10.04], [0.63, 6.83, 3.55], [2.57, 1.82, 3.33], [6.73, 2.52, 10.93], [1.44, 4.1, 14.34], [1.1, 4.35, 6.77], [4.4, 11.48, 6.17], [7.82, 9.66, 12.34], [8.5, 0.27, 1.96], [11.5, 5.27, 6.81], [9.92, 0.59, 9.96], [13.98, 7.01, 8.31]]}}, "density": {"method": "The volume that VASP's r²SCAN+rVV10 gave after the learned potential's quench.", "known_error": "It was about 4% under the measured density in 32 chalcogenide glasses and films.", "g_per_cm3": 4.79}, "thermal_conductivity": {"method": "Calculated by the harmonic theory of Allen and Feldman, in r²SCAN+rVV10 without spin, by our plane-wave PAW DFT code. That relaxed the cell's atoms again at its volume, to 0.003 eV/Å, and found its force constants by perturbation theory, at 300 eV and Γ. They were interpolated to 4×4×4 wavevectors, with the long-ranged forces of the Born charges. A mode's diffusivity sums its couplings to the others by the heat flux, and we gave that sum's delta function a Gaussian's standard deviation of 0.41 meV, which is four spacings of the lower half of the modes. The modes have Bose–Einstein statistics, and the structure is frozen at every temperature. Anharmonicity, the long free paths of sound waves, any electrons' heat and a film's interfaces are left out.", "known_error": "It usually reads low, and it failed its check on changes. For about 35 chalcogenide glasses and films at room temperature, it gave a median of about 0.75 of the measured value, and 0.6 to 1.15 for eight in ten. Most bulk selenides read about 0.7, as did Ge₂Sb₂Te₅, the best-measured film, while one laboratory's films and two Te-rich glasses mostly read high. It followed the changes among bulk Ge–Ga–Se glasses, but among like tellurides it did worse than assuming none. Other temperatures are unchecked, and many such glasses soften or crystallise below 600 K.", "at_300_k_w_per_m_k": 0.132, "along_x_y_and_z_at_300_k_w_per_m_k": [0.124, 0.139, 0.133], "by_temperature_w_per_m_k": {"100 K": 0.121, "150 K": 0.127, "200 K": 0.13, "250 K": 0.131, "300 K": 0.132, "400 K": 0.133, "500 K": 0.133, "600 K": 0.133}}, "dielectric_response": {"method": "Perturbation theory in r²SCAN+rVV10 by our DFT code, on one shifted k-point, with the ions' part from the harmonic modes at Γ. One soft mode can dominate that part in a cell.", "known_error": "These weren't checked against measurements, and defect levels in a quenched cell's gap can inflate them. In 99 chalcogenide cells the electronic constant was a median 6% above that of a method in VASP, and the static one 9%. In this cell, the program warned that the k-points may be too few for this response.", "electronic_dielectric_constant": 10.9, "static_dielectric_constant": 15.5, "mean_born_charges_e": {"As": 0.16, "Ge": 1.87, "Se": -1.53, "Te": -1.07}}, "run_times": ["r²SCAN+rVV10 relaxation, perturbation theory with a field and Allen–Feldman sums in our DFT code (100 atoms): 1,009 s on 16 vCPUs (AMD EPYC)."]}